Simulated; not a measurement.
{"formula": "Co2Ir", "space_group": "Immm", "property": "relaxed structure and formation energy", "method": {"name": "r²SCAN", "program": "dft", "known_error": "On magnetic metals in our tests, it missed measured formation enthalpies by 0.08 eV per atom and volumes by 2% on average. Its competing phases and elements may have used any of our builds. Put on one zero, their energies agreed within 0.13 meV per atom in nine of ten, but about one magnetic run in fifty ended in another state."}, "notes": ["A learned potential took the relaxation's first steps, and DFT finished it. No distortion of lower symmetry was looked for, except any that an order of spins or orbitals brings, so the crystal may be unstable against one.", "The values with spin–orbit coupling rest on a further run, with no atom moved and the spins started along c. All the others leave it out.", "The hull is built from a list of measured and predicted phases of these elements, in the same method. Most of those were relaxed by a learned potential and then loosely by DFT, which in a few left the potential's cell as it was.", "In our tests the cohesive energies of 22 transition metals missed by 0.4 eV per atom on average, and a compound carries its elements' errors in proportion.", "The states at the Fermi level are averaged over about 0.1 eV.", "The formation energy is relative to ferromagnetic fcc Co (lower in r²SCAN than its usual form) and fcc Ir.", "r²SCAN puts the magnetic metals Cr, Fe and Co too low in energy beside many of their compounds, so one that has been made can seem unstable, most of all where that element is among its competing phases. In our tests, the formation energies of CoSb, Co₂P, Zr₂Co, HfCo₂, FeGe, FeSi and Cr₃Si lay about 0.1 to 0.2 eV per atom above measured ones, but those of Pt's alloys with Cr or Fe (CrPt₃, FePt, FePt₃ and Fe₃Pt) lay about as far below.", "The magnetic orders were compared without spin–orbit coupling, which is strong on Ir, and can change which is lowest.", "r²SCAN can give a metal moments that are too large, or that the real one lacks, and can choose the wrong order."], "caution": "Some of these results are doubtful; see the notes after them.", "values": {"formation_energy_eV_per_atom": 0.054, "energy_above_hull_meV_per_atom": 54, "cohesive_energy_eV_per_atom": 5.47, "band_gap_eV": 0.0, "states_at_fermi_level_per_eV_per_atom": 0.79, "unenhanced_sommerfeld_coefficient_mJ_per_K2_per_mol_of_atoms": 1.86, "density_g_per_cm3": 13.87, "volume_Å3_per_atom": 12.38, "magnetic_order": "ferromagnetic", "kind_of_order_is_decided_in_this_method": true, "net_moment_μB_per_formula_unit": 4.88, "formation_energy_with_spin_orbit_eV_per_atom": 0.05, "band_gap_with_spin_orbit_eV": 0.0, "states_at_fermi_level_with_spin_orbit_per_eV_per_atom": 0.81, "dimensions_of_bonding": 3, "is_polar": false, "nearest_neighbours_Å": {"Co–Co": 2.57, "Co–Ir": 2.58}, "neighbours": {"Co": "7 Co (4 at 2.57, 1 at 2.63 and 2 at 2.65 Å) and 5 Ir (1 at 2.58 and 4 at 2.59 Å) [cuboctahedron]", "Ir": "10 Co (2 at 2.58 and 8 at 2.59 Å) and 2 Ir at 2.65 Å [cuboctahedron]"}, "lowest_mixture_of_other_formulas": [{"formula": "Co", "share_of_atoms": 0.667}, {"formula": "Ir", "share_of_atoms": 0.333}], "energy_above_that_mixture_meV_per_atom": 54}, "structure": {"cell": {"a": 2.65, "b": 3.601, "c": 7.781}, "sites": [["Co", "4i", 0, 0, 0.3313], ["Ir", "2a", 0, 0, 0]], "relaxed_in": "r²SCAN", "before_relaxation": {"source": "a calculated one from the Alexandria database", "space_group": "Immm", "cell": {"a": 2.621, "b": 3.594, "c": 7.796}, "sites": [["Co", "4i", 0, 0, 0.3308], ["Ir", "2a", 0, 0, 0]]}}, "notes_on_the_results": {"notes": ["Another structure of this formula, one from Alexandria in space group Cm, lies 33 meV per atom below the crystal. That structure has a formation energy of 0.022 eV per atom and 12.2 Å³ per atom, and is listed with 6 atoms in its primitive cell. On its own mesh of k-points, that structure's gap is zero in r²SCAN."]}, "run_times": {"relaxation_and_ground_state": ["The learned potential PET-OMat, first guess at the structure, which DFT may not use (3 atoms): 8 s on 4 vCPUs (AMD EPYC).", "r²SCAN single point, 19 runs: from 4 s (3 atoms, 243 k-points, spin-polarised) to 72 s (6 atoms, 1,200 k-points, spin-polarised) on 4 vCPUs, summing to 5.7 min.", "r²SCAN relaxation (3 atoms, 1,125 k-points, spin-polarised, 7 steps): 19 s on 4 vCPUs (AMD EPYC).", "r²SCAN relaxation, 5 runs (spin-polarised): from 14 s (6 atoms, 525 k-points, 8 steps) to 51 s (3 atoms, 6,000 k-points, 8 steps) on 16 vCPUs, summing to 2.2 min.", "r²SCAN single point with band energies (3 atoms, 6,000 k-points, bands at 915 k-points, spin-polarised): 17 s on 16 vCPUs (AMD EPYC).", "r²SCAN single point with density of states (3 atoms, 3,888 k-points, spin-polarised): 10 s on 16 vCPUs (AMD EPYC).", "r²SCAN+SOC single point with density of states (3 atoms, 3,888 k-points): 28 s on 16 vCPUs (AMD EPYC).", "Together these used 74 vCPU-minutes."]}}